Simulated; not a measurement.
{"formula": "Y4CoPd3", "space_group": "P4/mmm", "property": "magnetocrystalline anisotropy and orbital moments", "method": {"name": "r²SCAN with spin–orbit coupling, in the projected form, by second variation, summed by tetrahedra", "program": "dft", "known_error": "On 20 ferromagnetic metals in our tests, given their measured structures and orders, it had the measured easy direction for 16 and the anisotropy constant within a factor of two for 10, but another order can reverse its sign. r²SCAN has no unique form for spins that can tilt. On 60 random magnets with small cells, in the DFT code but with smearing, older PAW data and coarser k-meshes, the spin–orbit part in its multicollinear form, which we trust less, differed from the projected form's by a median of 21%, and had the other sign for 6. In the projected form, second variation came within 10% of self-consistent runs for 56 of the 58 of those that had both."}, "notes": ["The anisotropy is for 0 K, and includes the dipolar energy. We haven't tested the orbital moments against measurements.", "An element's sites are numbered as they come in the structure.", "The remaining notes are on the crystal's structure and ground state.", "r²SCAN puts the magnetic metals Cr, Fe and Co too low in energy beside many of their compounds, so one that has been made can seem unstable, most of all where that element is among its competing phases.", "r²SCAN can give a metal moments that are too large, or that the real one lacks, and can choose the wrong order."], "structure": {"cell": {"a": 3.477, "c": 13.883}, "sites": [["Y", "2g", 0, 0, 0.1193], ["Y", "2g", 0, 0, 0.3731], ["Co", "1c", 0.5, 0.5, 0], ["Pd", "1d", 0.5, 0.5, 0.5], ["Pd", "2h", 0.5, 0.5, 0.2488]], "relaxed_in": "r²SCAN", "starting_structure": "a calculated one from the Alexandria database"}, "values": {"anisotropy_constant_MJ_per_m3": -0.045, "anisotropy_energy_meV_per_magnetic_atom": -0.047, "easy_plane_at_right_angles_to": "c", "direction_is_clear_of_the_k_point_error": true, "orbital_moments_μB": {"spins along c": {"Y1": -0.006, "Co": 0.058, "Pd2": 0.001}, "spins along a": {"Y1": -0.004, "Co": 0.062, "Pd2": 0.005}}}, "ground_state": {"method": "r²SCAN", "program": "dft", "energy_above_hull_meV_per_atom": 26, "magnetic_order": "antiferromagnetic"}, "notes_on_the_results": {"notes": ["In the calculated order, spins are parallel out to 12.54 Å, and opposed in all of the Co–Co pairs at 13.88 Å and in none at 13.91 Å. The real crystal's pattern can be another.", "Spin–orbit coupling is added to the collinear state by second variation. In r²SCAN the spin moments within atomic spheres are Y1 ±0.14, Co ±1.56 μB.", "The spins lie in the plane at right angles to c. Along c they cost 0.047 meV per magnetic atom more, so K = −0.045 MJ/m³, to within about 0.005 from the k-points and how they are summed.", "In meV per magnetic atom, the energy along a less that along c is made of −0.047 from spin–orbit coupling in second variation with smearing, +0.008 from removing the smearing and −0.009 from the dipolar fields between the atoms (without a sample's shape). Half the change in each element's spin–orbit energy is Y +0.002, Co −0.059, Pd +0.014. That splits what two elements cause together equally between them, and would add up to the first part if second order were exact.", "Orbital moments are means over a site's atoms, projected on orthogonalised (Löwdin) atomic orbitals, in second variation, and positive where parallel to the atom's spin.", "The dipolar part is summed over the spin density of the run without spin–orbit coupling. It leaves out each atom's field on itself, taking an atom to be all the points that lie nearest to it. With touching spheres as the atoms, it would be −0.0083 meV per magnetic atom, in place of −0.0088.", "In its projected form, r²SCAN sees the spin density only along the direction that is being tested, so a tilt of the spins away from that direction has no exchange field.", "The finest k-mesh has 1,296 points. The directions' energies are summed on it by tetrahedra, which have no smearing but converge more slowly with the k-mesh. The density, the spin and orbital moments and the elements' shares have a Gaussian smearing of 0.1 eV. The PAW data and the cutoff, of 561 eV, are the defaults of the DFT code."]}, "run_times": {"this_property": ["r²SCAN single point (16 atoms, 162 k-points, spin-polarised): 33 s on 8 vCPUs (Intel Xeon).", "NumPy and SciPy, dipolar sum over the spin density: 10 s on 8 vCPUs (Intel Xeon).", "r²SCAN single point with force-theorem magnetic anisotropy, continued from the converged state, 2 runs (16 atoms, 162 k-points, spin-polarised): 1.7 min and 5.1 min (1,296-point k-mesh for the non-self-consistent bands) on 8 vCPUs (Intel Xeon).", "Together these used 60 vCPU-minutes."]}}